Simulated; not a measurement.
{"formula": "ScMnRhSi2", "space_group": "I-4m2", "property": "relaxed structure and formation energy", "method": {"name": "r²SCAN", "program": "dft", "known_error": "On magnetic metals in our tests, it missed measured formation enthalpies by 0.08 eV per atom and volumes by 2% on average. Its competing phases and elements may have used any of our builds. Put on one zero, their energies agreed within 0.13 meV per atom in nine of ten, but about one magnetic run in fifty ended in another state."}, "notes": ["A learned potential took the relaxation's first steps, and DFT finished it. No distortion of lower symmetry was looked for, except any that an order of spins or orbitals brings, so the crystal may be unstable against one.", "The hull is built from a list of measured and predicted phases of these elements, in the same method. Most of those were relaxed by a learned potential and then loosely by DFT, which in a few left the potential's cell as it was.", "In our tests the cohesive energies of 22 transition metals missed by 0.4 eV per atom on average, and a compound carries its elements' errors in proportion.", "The states at the Fermi level are averaged over about 0.1 eV.", "The formation energy is relative to hcp Sc (ferromagnetic in r²SCAN, unlike the real metal; the moments lower that metal by about 40 meV per Sc atom), antiferromagnetic δ-Mn (lower in r²SCAN than its usual form), fcc Rh and diamond Si.", "Our list of phases has no other structure of this formula, so none was compared.", "r²SCAN can give a metal moments that are too large, or that the real one lacks, and can choose the wrong order."], "caution": "Some of these results are doubtful; see the notes after them.", "structure": {"cell": {"a": 3.862, "c": 10.32}, "sites": [["Sc", "2a", 0, 0, 0], ["Mn", "2c", 0, 0.5, 0.25], ["Rh", "2d", 0, 0.5, 0.75], ["Si", "4e", 0, 0, 0.3883]], "relaxed_in": "r²SCAN", "before_relaxation": {"source": "a calculated one from the Open Quantum Materials Database", "space_group": "I-4m2", "cell": {"a": 3.888, "c": 10.122}, "sites": [["Sc", "2a", 0, 0, 0], ["Mn", "2c", 0, 0.5, 0.25], ["Rh", "2d", 0, 0.5, 0.75], ["Si", "4e", 0, 0, 0.3856]]}}, "values": {"formation_energy_eV_per_atom": -0.843, "energy_above_hull_meV_per_atom": 5, "cohesive_energy_eV_per_atom": 5.25, "band_gap_eV": 0.0, "states_at_fermi_level_per_eV_per_atom": 0.33, "unenhanced_sommerfeld_coefficient_mJ_per_K2_per_mol_of_atoms": 0.79, "density_g_per_cm3": 5.59, "volume_Å3_per_atom": 15.39, "magnetic_order": "antiferromagnetic", "kind_of_order_is_decided_in_this_method": true, "net_moment_μB_per_formula_unit": 0.0, "dimensions_of_bonding": 3, "is_polar": false, "nearest_neighbours_Å": {"Si–Si": 2.3, "Mn–Si": 2.4, "Rh–Si": 2.4, "Sc–Si": 2.96}, "neighbours": {"Sc": "8 Si at 2.96 Å, 4 Mn at 3.22 Å and 4 Rh at 3.22 Å", "Mn": "4 Si at 2.40 Å, 4 Rh at 2.73 Å and 4 Sc at 3.22 Å [distorted cuboctahedron]", "Rh": "4 Si at 2.40 Å, 4 Mn at 2.73 Å and 4 Sc at 3.22 Å [distorted cuboctahedron]", "Si": "1 Si at 2.30 Å, 2 Mn at 2.40 Å, 2 Rh at 2.40 Å and 4 Sc at 2.96 Å"}, "shortest_distances_of_other_pairs_Å": {"Sc–Sc": 3.86, "Mn–Mn": 3.86, "Rh–Rh": 3.86}, "lowest_mixture_of_other_formulas": [{"formula": "ScRhSi", "space_group": "Pnma", "share_of_atoms": 0.36, "formation_energy_eV_per_atom": -1.174, "structure_is_from": "the Materials Project"}, {"formula": "Mn5Si3", "space_group": "P6_3/mcm", "share_of_atoms": 0.32, "formation_energy_eV_per_atom": -0.378, "structure_is_from": "the Materials Project"}, {"formula": "ScRhSi2", "space_group": "Pnma", "share_of_atoms": 0.32, "formation_energy_eV_per_atom": -0.95, "structure_is_from": "the Materials Project"}], "energy_above_that_mixture_meV_per_atom": 5}, "notes_on_the_results": {"notes": ["In its magnetic order, a distortion strains the crystal by up to 0.2% and shifts atoms by up to 0.01 Å, which is averaged out in the structure that is given."]}, "run_times": {"relaxation_and_ground_state": ["The learned potential PET-OMat, first guess at the structure, which DFT may not use (5 atoms): 8 s on 4 vCPUs (Intel Xeon).", "r²SCAN single point, 5 runs (spin-polarised): from 11 s (5 atoms, 147 k-points) to 41 s (10 atoms, 288 k-points, light settings) on 4 vCPUs (Intel Xeon), summing to 1.9 min.", "r²SCAN single point, 3 runs (10 atoms, spin-polarised): from 10 s (288 k-points, light settings) to 30 s (600 k-points) on 16 vCPUs, summing to 62 s.", "r²SCAN relaxation (5 atoms, 512 k-points, spin-polarised, 5 steps): 18 s on 4 vCPUs (Intel Xeon).", "r²SCAN relaxation, 2 runs (10 atoms, spin-polarised): 15 s (240 k-points, 5 steps) and 21 s (256 k-points, 6 steps) on 16 vCPUs (AMD EPYC).", "r²SCAN single point with band energies (10 atoms, 600 k-points, bands at 424 k-points, spin-polarised): 33 s on 16 vCPUs (AMD EPYC).", "Together these used 44 vCPU-minutes."]}}